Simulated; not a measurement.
{"material": "amorphous Ti₂Y₂O₇ on monolayer MoS₂", "family": "amorphous insulators on monolayer channels", "design": {"channel": "MoS2", "host": "Y", "guest": "Ti", "share": 0.5, "nitrogen": 0}, "what": "one periodic stack of amorphous Ti₂Y₂O₇ and monolayer MoS₂, with two interfaces", "formula": "Mo12Ti20Y20H8O74S24", "method": "A stack is periodic, with one perfect trigonal prismatic sheet of 12 formula units between the two faces of a film of the insulator. The film was melted and quenched alone by the learned potential PET-MAD, with every mass set to 25 u, and four hydrogens on each face, which extra anions balance (two H₂O in an oxide). Restraints kept it within 21 Å, the anions apart, and each hydrogen on an anion near its face. That potential, with D3's dispersion, laid the sheet on the film and set the stack's height. Then r²SCAN+rVV10 relaxed its atoms for up to about eight steps at Γ, and r²SCAN at one other k-point lined up the sheet and the film's middle by the potentials at their atoms. The insulator's edges are medians over 6 cells of the glass alone, which PET-MAD quenched and r²SCAN relaxed. They are from PBE0 with 1/ε∞ of exact exchange, in one snapshot of PET-MAD's zero-point and 300 K vibrations. The sheet is cut from the 2H crystal, as r²SCAN+rVV10 relaxes that. Its edges are the free sheet's in HSE06, each moved as spin–orbit coupling moves r²SCAN's. The code is our DFT code, but for the crystal, the spin–orbit shifts and the glass's ε∞, which are VASP's.", "check_against_measurements": {"summary": "This method failed its check, against 20 barriers for holes by photoemission on MoS₂ and WS₂ of one or more layers. A change of insulator was 1.31 eV off (root mean square), where 0.5 was allowed and predicting no change gives 1.28. The values were 1.0 eV off, and the worst, one each of TiO₂ and ZnO, 2.5 eV. Three changes of channel on silica were 0.95 eV off, against 0.57. Six conduction edges by internal photoemission were from 0.4 eV too low to 1.4 eV too high. These figures are from before hydrogen was tethered to the anions in the melt. The channel's gap, which the barrier for electrons subtracts, is unchecked, as are the density, the permittivity and the bonds.", "properties": {}}, "caveats": ["The barriers rest on the dipoles of the film's faces, which the potential and the assumed amount of hydrogen set, and the standard errors leave that out. The potential feels no long-range field, and nothing keeps a film unpolarised. So a stack's barriers are for the film's middle, between faces whose own can differ by 2 eV. An insulator that is grown on a sheet may meet it quite differently, and its screening of the sheet's gap isn't included.", "A stack has a gap if r²SCAN gives it over 0.3 eV at its one k-point. The others are averaged in, and the mean is unsound if they are the majority.", "By our own rule, a cell is partly crystallised if its cations' strongest Bragg peak is over half a perfect crystal's. Glassy ones have 0.15 to 0.4 of it, and some lie between.", "The hybrid's gaps of these glasses can miss those of real films by about 2 eV either way. Silica's is 9.9 eV against a measured 8.9 (Afanas'ev and Stesmans, 2000).", "The quick quench leaves defects in some films, such as molecules of water, or silicon with under four anions."], "against_photoemission": "This very pair wasn't compared. In the check's TiO₂ on monolayer MoS₂, the barrier for holes is within 0.1 eV of one group's measured value. In the check's TiO₂ on multilayer MoS₂, the barrier for holes is 2.49 eV above one group's measured value. Those two groups' measurements conflict by about 2.5 eV, once the calculated change with thickness is allowed for. This design may miss by another amount.", "this_stack": {"electron_barrier_ev": 1.732, "hole_barrier_ev": 1.4, "r2scan_gap_at_one_k_point_ev": 2.105}, "mean_of_all_stacks": {"electron_barrier_ev": 2.047, "hole_barrier_ev": 1.086, "percent_with_a_gap": 100.0}, "partly_crystallised": false, "strongest_bragg_peak_of_the_cations": 0.226, "closest_pair_across_without_hydrogen": {"atoms": "S–O", "angstrom": 2.77}, "hydrogens_on_no_anion": 0, "oxygens_with_two_or_more_hydrogens": 1, "quench_ps": 15.0, "structure_from_learned_potential": {"lattice_angstrom": [[11.0, 0.0, 0.0], [-5.5, 9.526, 0.0], [0.0, 0.0, 26.158]], "sites_fractional": [["Mo", 0.1825, 0.657, 0.0635], ["S", 0.8493, 0.3229, 0.0041], ["S", 0.8483, 0.3234, 0.1225], ["Mo", 0.3481, 0.9888, 0.0636], ["S", 0.0162, 0.6571, 0.0039], ["S", 0.0149, 0.6567, 0.1224], ["Mo", 0.1823, 0.1555, 0.0627], ["S", 0.8486, 0.8231, 0.0032], ["S", 0.8476, 0.8241, 0.1219], ["Mo", 0.3489, 0.4898, 0.0629], ["S", 0.0146, 0.1564, 0.0038], ["S", 0.0132, 0.1531, 0.1215], ["Mo", 0.5149, 0.8233, 0.0634], ["S", 0.1816, 0.4902, 0.004], ["S", 0.1822, 0.4897, 0.1226], ["Mo", 0.5159, 0.3222, 0.0618], ["S", 0.1825, 0.989, 0.0036], ["S", 0.1818, 0.9904, 0.1228], ["Mo", 0.6819, 0.6566, 0.0626], ["S", 0.3483, 0.3231, 0.0029], ["S", 0.3513, 0.3229, 0.1209], ["Mo", 0.8462, 0.9883, 0.0624], ["S", 0.5148, 0.657, 0.0036], ["S", 0.5154, 0.6561, 0.1226], ["Mo", 0.681, 0.1553, 0.0631], ["S", 0.3483, 0.823, 0.0042], ["S", 0.3489, 0.8233, 0.1231], ["Mo", 0.849, 0.4901, 0.0627], ["S", 0.5132, 0.1531, 0.0037], ["S", 0.5151, 0.1572, 0.1225], ["Mo", 0.0151, 0.8235, 0.0631], ["S", 0.683, 0.4904, 0.0029], ["S", 0.6816, 0.489, 0.1213], ["Mo", 0.0153, 0.3232, 0.0635], ["S", 0.6802, 0.9891, 0.0035], ["S", 0.6821, 0.9899, 0.1225], ["O", 0.6099, 0.0094, 0.4878], ["Ti", 0.5622, 0.0873, 0.5454], ["O", 0.0562, 0.9585, 0.2452], ["O", 0.176, 0.7168, 0.5149], ["O", 0.0199, 0.7909, 0.5668], ["O", 0.3668, 0.0126, 0.5247], ["Y", 0.1852, 0.6726, 0.6929], ["Y", 0.5411, 0.6636, 0.7207], ["O", 0.1112, 0.3079, 0.3956], ["O", 0.6826, 0.8241, 0.5425], ["Y", 0.9119, 0.5696, 0.377], ["O", 0.9882, 0.6097, 0.75], ["Ti", 0.387, 0.0862, 0.4599], ["O", 0.9453, 0.0149, 0.64], ["O", 0.6184, 0.0749, 0.3725], ["O", 0.2388, 0.6804, 0.6113], ["Ti", 0.3827, 0.5092, 0.482], ["Y", 0.6738, 0.432, 0.533], ["Y", 0.7954, 0.003, 0.7], ["Y", 0.5081, 0.1174, 0.6658], ["O", 0.9845, 0.0233, 0.7443], ["O", 0.3936, 0.6434, 0.3483], ["Y", 0.4817, 0.7543, 0.6018], ["O", 0.3467, 0.9107, 0.4275], ["O", 0.529, 0.7076, 0.4506], ["O", 0.507, 0.011, 0.8209], ["O", 0.1603, 0.4675, 0.3139], ["Ti", 0.9758, 0.6683, 0.5154], ["Y", 0.5799, 0.4588, 0.4026], ["O", 0.5419, 0.4708, 0.2324], ["Ti", 0.4693, 0.0721, 0.3392], ["O", 0.16, 0.6475, 0.3753], ["O", 0.8241, 0.6606, 0.2282], ["Ti", 0.2066, 0.7336, 0.4427], ["O", 0.6232, 0.2477, 0.5901], ["O", 0.2575, 0.9046, 0.6736], ["O", 0.756, 0.4464, 0.4407], ["O", 0.8817, 0.3576, 0.3689], ["O", 0.4695, 0.199, 0.3935], ["O", 0.9691, 0.054, 0.5402], ["Ti", 0.7756, 0.0239, 0.5145], ["O", 0.4048, 0.4325, 0.7396], ["O", 0.4355, 0.3698, 0.3219], ["O", 0.0271, 0.7126, 0.4442], ["Ti", 0.2693, 0.6958, 0.3076], ["O", 0.2405, 0.5744, 0.4526], ["Ti", 0.2552, 0.4088, 0.6966], ["O", 0.3661, 0.4387, 0.4105], ["O", 0.7435, 0.1001, 0.5708], ["Ti", 0.5197, 0.3421, 0.7413], ["O", 0.7878, 0.2494, 0.8027], ["Y", 0.8366, 0.8046, 0.596], ["O", 0.8149, 0.9158, 0.4543], ["O", 0.6598, 0.2399, 0.9004], ["O", 0.6629, 0.3421, 0.7023], ["Y", 0.8605, 0.3127, 0.6083], ["Ti", 0.0692, 0.1402, 0.2377], ["O", 0.5459, 0.1967, 0.2869], ["O", 0.3771, 0.7401, 0.7446], ["O", 0.2492, 0.1228, 0.4541], ["O", 0.5558, 0.3079, 0.8045], ["O", 0.3394, 0.6542, 0.245], ["Y", 0.1644, 0.5159, 0.5473], ["O", 0.8013, 0.6661, 0.5158], ["O", 0.9119, 0.4872, 0.5406], ["O", 0.4092, 0.8784, 0.3227], ["Y", 0.0633, 0.1617, 0.4651], ["O", 0.1249, 0.4475, 0.7221], ["Y", 0.968, 0.2473, 0.3287], ["O", 0.5838, 0.0136, 0.7132], ["Ti", 0.8677, 0.8705, 0.3828], ["O", 0.9607, 0.7912, 0.3412], ["O", 0.6592, 0.8003, 0.6558], ["O", 0.2221, 0.3565, 0.5045], ["O", 0.0567, 0.3168, 0.5909], ["O", 0.1451, 0.7429, 0.2777], ["O", 0.1804, 0.2431, 0.6665], ["O", 0.1558, 0.2201, 0.2994], ["O", 0.7118, 0.4832, 0.331], ["O", 0.9196, 0.1501, 0.2523], ["O", 0.8403, 0.2107, 0.6794], ["O", 0.6568, 0.8585, 0.7676], ["Ti", 0.6939, 0.7337, 0.4766], ["O", 0.1941, 0.073, 0.6034], ["Y", 0.2373, 0.8794, 0.587], ["Y", 0.1428, 0.0205, 0.6876], ["O", 0.4768, 0.9594, 0.6005], ["Y", 0.2534, 0.1946, 0.369], ["O", 0.9334, 0.7675, 0.6706], ["O", 0.2644, 0.019, 0.3286], ["O", 0.3829, 0.1777, 0.7144], ["O", 0.7485, 0.6829, 0.412], ["O", 0.0258, 0.0433, 0.3879], ["O", 0.3732, 0.5698, 0.661], ["O", 0.5684, 0.2228, 0.4907], ["O", 0.7251, 0.5634, 0.6154], ["Y", 0.7371, 0.2386, 0.4312], ["Ti", 0.8217, 0.5828, 0.673], ["Ti", 0.2343, 0.4978, 0.3856], ["O", 0.39, 0.605, 0.5419], ["O", 0.7477, 0.8976, 0.3481], ["Y", 0.5499, 0.8482, 0.3839], ["Y", 0.8933, 0.3702, 0.7354], ["O", 0.1998, 0.2979, 0.206], ["O", 0.9367, 0.506, 0.6605], ["Ti", 0.5796, 0.3794, 0.2869], ["Ti", 0.1063, 0.8809, 0.2959], ["Ti", 0.519, 0.9052, 0.7689], ["O", 0.5423, 0.4931, 0.4887], ["Y", 0.3187, 0.4403, 0.2641], ["O", 0.8796, 0.1884, 0.4747], ["O", 0.6932, 0.5795, 0.7336], ["Ti", 0.6271, 0.1997, 0.8328], ["Ti", 0.077, 0.1498, 0.5984], ["H", 0.8654, 0.7604, 0.2345], ["H", 0.3341, 0.6975, 0.2137], ["H", 0.6274, 0.55, 0.2186], ["H", 0.8877, 0.6553, 0.2041], ["H", 0.9732, 0.009, 0.7806], ["H", 0.0037, 0.651, 0.7834], ["H", 0.7544, 0.6153, 0.7629], ["H", 0.748, 0.2761, 0.9179]]}, "structure_after_r2scan": {"lattice_angstrom": [[11.0, 0.0, 0.0], [-5.5, 9.526, 0.0], [0.0, 0.0, 26.158]], "sites_fractional": [["Mo", 0.1908, 0.6292, 0.0633], ["S", 0.8583, 0.2957, 0.004], ["S", 0.8572, 0.296, 0.1232], ["Mo", 0.3576, 0.9627, 0.0638], ["S", 0.0246, 0.6298, 0.0036], ["S", 0.0239, 0.6296, 0.1231], ["Mo", 0.1917, 0.1294, 0.0634], ["S", 0.8576, 0.7958, 0.0032], ["S", 0.8573, 0.7971, 0.1223], ["Mo", 0.3576, 0.4621, 0.0634], ["S", 0.025, 0.13, 0.0039], ["S", 0.0228, 0.1267, 0.1229], ["Mo", 0.5245, 0.796, 0.0633], ["S", 0.1907, 0.4622, 0.0038], ["S", 0.1915, 0.4637, 0.123], ["Mo", 0.5248, 0.2955, 0.0625], ["S", 0.1916, 0.9629, 0.0038], ["S", 0.1909, 0.9627, 0.1233], ["Mo", 0.6911, 0.6291, 0.0631], ["S", 0.3575, 0.2957, 0.0032], ["S", 0.36, 0.2959, 0.1223], ["Mo", 0.8567, 0.9623, 0.0627], ["S", 0.5241, 0.6291, 0.0036], ["S", 0.5245, 0.6292, 0.123], ["Mo", 0.6904, 0.1289, 0.0633], ["S", 0.3575, 0.7961, 0.0038], ["S", 0.3578, 0.7955, 0.1231], ["Mo", 0.8578, 0.4628, 0.0631], ["S", 0.5229, 0.1272, 0.0037], ["S", 0.5246, 0.1299, 0.1232], ["Mo", 0.0244, 0.7965, 0.0632], ["S", 0.6916, 0.4629, 0.0032], ["S", 0.6909, 0.4618, 0.1225], ["Mo", 0.0248, 0.2962, 0.0639], ["S", 0.69, 0.9625, 0.0033], ["S", 0.6909, 0.9625, 0.123], ["O", 0.6043, 0.0172, 0.4877], ["Ti", 0.5593, 0.0979, 0.5456], ["O", 0.0525, 0.9635, 0.2453], ["O", 0.1729, 0.7259, 0.5145], ["O", 0.017, 0.8012, 0.5657], ["O", 0.3638, 0.022, 0.5249], ["Y", 0.1829, 0.6839, 0.6927], ["Y", 0.5395, 0.6739, 0.7203], ["O", 0.1107, 0.3146, 0.3939], ["O", 0.6794, 0.8337, 0.542], ["Y", 0.9073, 0.5754, 0.377], ["O", 0.982, 0.6203, 0.7487], ["Ti", 0.3841, 0.0959, 0.4602], ["O", 0.9426, 0.0254, 0.6401], ["O", 0.6119, 0.0776, 0.3734], ["O", 0.2354, 0.6904, 0.6114], ["Ti", 0.3793, 0.5183, 0.482], ["Y", 0.6705, 0.4419, 0.5337], ["Y", 0.7929, 0.0136, 0.7001], ["Y", 0.5041, 0.1268, 0.6658], ["O", 0.9811, 0.0324, 0.7439], ["O", 0.3892, 0.6459, 0.348], ["Y", 0.4788, 0.7649, 0.6016], ["O", 0.3393, 0.9196, 0.4272], ["O", 0.5232, 0.7155, 0.4506], ["O", 0.5043, 0.0181, 0.8213], ["O", 0.1574, 0.4773, 0.3123], ["Ti", 0.9727, 0.6771, 0.5149], ["Y", 0.5752, 0.4641, 0.403], ["O", 0.5387, 0.4715, 0.2322], ["Ti", 0.4613, 0.0726, 0.3403], ["O", 0.1567, 0.654, 0.3747], ["O", 0.8286, 0.6583, 0.2305], ["Ti", 0.2023, 0.7413, 0.4424], ["O", 0.6198, 0.2577, 0.5905], ["O", 0.2558, 0.9161, 0.6734], ["O", 0.7533, 0.4544, 0.4404], ["O", 0.8795, 0.364, 0.3689], ["O", 0.466, 0.2047, 0.3938], ["O", 0.9637, 0.0618, 0.5402], ["Ti", 0.7695, 0.0319, 0.5136], ["O", 0.4032, 0.4437, 0.7395], ["O", 0.4323, 0.3757, 0.3226], ["O", 0.023, 0.7199, 0.4437], ["Ti", 0.261, 0.6974, 0.3065], ["O", 0.2369, 0.583, 0.4523], ["Ti", 0.2535, 0.4197, 0.6967], ["O", 0.3633, 0.4463, 0.4114], ["O", 0.74, 0.1118, 0.5698], ["Ti", 0.5166, 0.3498, 0.7418], ["O", 0.7818, 0.2538, 0.8014], ["Y", 0.835, 0.8163, 0.5952], ["O", 0.8085, 0.923, 0.4534], ["O", 0.6614, 0.2479, 0.9007], ["O", 0.6572, 0.3485, 0.703], ["Y", 0.8567, 0.3229, 0.6086], ["Ti", 0.0706, 0.1469, 0.2375], ["O", 0.5378, 0.1975, 0.288], ["O", 0.3763, 0.7503, 0.7434], ["O", 0.2489, 0.1365, 0.4549], ["O", 0.5497, 0.3126, 0.8053], ["O", 0.336, 0.6568, 0.2445], ["Y", 0.1613, 0.5254, 0.5474], ["O", 0.7982, 0.6756, 0.5151], ["O", 0.908, 0.4966, 0.5411], ["O", 0.4032, 0.8804, 0.3231], ["Y", 0.06, 0.1706, 0.4654], ["O", 0.1234, 0.4594, 0.7223], ["Y", 0.9674, 0.2585, 0.3267], ["O", 0.5817, 0.0234, 0.7126], ["Ti", 0.8642, 0.8775, 0.3829], ["O", 0.9569, 0.7968, 0.3417], ["O", 0.6571, 0.8115, 0.6553], ["O", 0.2164, 0.367, 0.5046], ["O", 0.0514, 0.3262, 0.5905], ["O", 0.1403, 0.7486, 0.2773], ["O", 0.1777, 0.255, 0.6656], ["O", 0.1537, 0.2284, 0.2994], ["O", 0.7066, 0.4838, 0.3318], ["O", 0.9228, 0.1625, 0.25], ["O", 0.8375, 0.222, 0.6799], ["O", 0.6549, 0.8685, 0.767], ["Ti", 0.6888, 0.7412, 0.4765], ["O", 0.1905, 0.0826, 0.6032], ["Y", 0.2335, 0.8893, 0.5871], ["Y", 0.1404, 0.0322, 0.6874], ["O", 0.4736, 0.9694, 0.6006], ["Y", 0.2493, 0.2016, 0.3695], ["O", 0.9365, 0.7818, 0.6694], ["O", 0.2583, 0.024, 0.3295], ["O", 0.3787, 0.1872, 0.7146], ["O", 0.742, 0.6899, 0.4113], ["O", 0.0237, 0.0487, 0.3895], ["O", 0.371, 0.5791, 0.6605], ["O", 0.5659, 0.2328, 0.4911], ["O", 0.725, 0.5757, 0.6156], ["Y", 0.7319, 0.245, 0.4305], ["Ti", 0.8242, 0.5977, 0.673], ["Ti", 0.2314, 0.5062, 0.3857], ["O", 0.3867, 0.6155, 0.5418], ["O", 0.7471, 0.9062, 0.3469], ["Y", 0.5478, 0.8522, 0.3823], ["Y", 0.8909, 0.3809, 0.7358], ["O", 0.2072, 0.3006, 0.2056], ["O", 0.9343, 0.516, 0.6603], ["Ti", 0.5742, 0.3805, 0.2876], ["Ti", 0.1021, 0.8864, 0.2966], ["Ti", 0.5176, 0.9151, 0.7683], ["O", 0.5402, 0.5038, 0.4889], ["Y", 0.3192, 0.4468, 0.264], ["O", 0.8748, 0.1952, 0.4733], ["O", 0.6926, 0.5906, 0.733], ["Ti", 0.6237, 0.2063, 0.8329], ["Ti", 0.0733, 0.1601, 0.5983], ["H", 0.8708, 0.7598, 0.2329], ["H", 0.3509, 0.7128, 0.2143], ["H", 0.6249, 0.5498, 0.2186], ["H", 0.898, 0.6463, 0.212], ["H", 0.9732, 0.0205, 0.7804], ["H", 0.994, 0.6646, 0.7815], ["H", 0.7529, 0.628, 0.7625], ["H", 0.7505, 0.277, 0.9168]]}, "definitions": "The barrier for holes is the channel's valence edge less the insulator's, and that for electrons is the insulator's conduction edge less the channel's. By our own rule, the glass's valence edge passes over one filled level for every 20 anions, which in oxides usually puts it 0.2 to 0.7 eV under the highest, and with nitrogen can put it further. Its conduction edge passes over up to as many empty levels that are spread over fewer than ten atoms.", "run_times": ["r²SCAN and HSE06 on the channel in our DFT code, 2 runs (3 to 12 atoms): 8 to 30 s each on 16 vCPUs (AMD EPYC, Intel Xeon).", "melt, quench and vibrations of the glass with PET-MAD, 6 runs (99 atoms): 2,020 to 2,360 s each on 4 vCPUs (AMD EPYC).", "r²SCAN relaxation of the glass in our DFT code, 6 runs (99 atoms): 101 to 805 s each on 16 vCPUs (AMD EPYC, Intel Xeon).", "levels of the glass in our DFT code, once with HSE06 and twice with dielectric-dependent PBE0, 6 runs (99 atoms): 215 to 1,195 s each on 16 vCPUs (AMD EPYC, Intel Xeon).", "melt and quench of the film with PET-MAD, 16 runs (122 atoms): 1,054 to 2,323 s each on 4 vCPUs (AMD EPYC, Intel Xeon).", "relaxation of the sheet on the film with PET-MAD and D3, 16 runs (158 atoms): 390 to 633 s each on 4 vCPUs (AMD EPYC, Intel Xeon).", "r²SCAN+rVV10 relaxation of the stack in our DFT code, 16 runs (158 atoms): 59 to 191 s each on 16 vCPUs (AMD EPYC, Intel Xeon)."]}